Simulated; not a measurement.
{"formula": "Li2Cd2SbP", "space_group": "R3m", "property": "effective masses", "method": {"name": "r²SCAN without spin–orbit coupling or phonons, as the bare bands' conductivity masses, averaged over each edge's carriers at 300 K", "program": "The DFT code and BoltzTraP2 26.3.1"}, "notes": ["A carrier's mass is the harmonic mean over directions.", "The distance to the next band is the least at one k-point, among the states within 0.1 eV of the edge.", "A density-of-states mass gives the effective density of states at 300 K, and can lie under the conductivity mass where a band isn't parabolic.", "Spin–orbit coupling on its heavy atoms can change the masses markedly.", "Spin–orbit coupling splits a degenerate valence top, and can make the holes' density-of-states mass lighter.", "The remaining notes are on the crystal's structure and ground state.", "With spin–orbit coupling a gap in r²SCAN is usually too narrow, so it needn't be nearer the real one than the gap without."], "caution": "Some of these results are doubtful; see the notes after them.", "structure": {"cell": {"a": 4.525, "c": 22.137}, "sites": [["Li", "3a", 0, 0, 0], ["Li", "3a", 0, 0, 0.488], ["Cd", "3a", 0, 0, 0.2368], ["Cd", "3a", 0, 0, 0.7484], ["Sb", "3a", 0, 0, 0.6185], ["P", "3a", 0, 0, 0.1179]], "relaxed_in": "r²SCAN", "starting_structure": "a calculated one, made by putting other elements into a structure from the Materials Project or the Crystallography Open Database and relaxing it with the learned potential PET-OMat"}, "values": {"electron_mass_mₑ": 0.084, "electron_masses_by_direction_mₑ": {"in the ab plane": 0.075, "along c": 0.11}, "electron_density_of_states_mass_mₑ": 0.069, "effective_density_of_conduction_states_at_300_K_per_cm3": 4.6e+17, "conduction_bottom_at": "Γ", "distance_to_the_next_conduction_band_eV": 1.63, "hole_mass_mₑ": 0.29, "hole_masses_by_direction_mₑ": {"in the ab plane": 0.22, "along c": 1.1}, "hole_density_of_states_mass_mₑ": 0.73, "effective_density_of_valence_states_at_300_K_per_cm3": 1.6e+19, "valence_top_at": "Γ", "distance_to_the_next_valence_band_eV": 0.0}, "ground_state": {"method": "r²SCAN", "program": "dft", "energy_above_hull_meV_per_atom": 35, "magnetic_order": "none"}, "notes_on_the_results": {"notes": ["Two bands meet at the valence top, to within 5 meV.", "Spin–orbit coupling may invert these bands, which would make these masses false.", "The remaining notes are on the crystal's structure and ground state.", "In r²SCAN, a gap as narrow as this crystal's is often half the real one, or less."], "on_the_method": {"known_error": "Spin–orbit coupling takes much of this crystal's gap, so these masses can be far off, which our tests don't cover."}}, "run_times": {"this_property": ["r²SCAN single point with band energies, 4 runs (6 atoms, 196 k-points): from 14 s (bands at 58 k-points) to 22 s (bands at 248 k-points) on 4 vCPUs (Intel Xeon), summing to 73 s.", "r²SCAN single point with band energies, 2 runs (6 atoms, 196 k-points, bands at 320 k-points): 10 to 12 s each on 16 vCPUs (Intel Xeon).", "BoltzTraP2, band interpolation and Boltzmann transport (6 atoms, 4 bands, 574 irreducible k-points): 20 s on 4 vCPUs (AMD EPYC).", "Together these used 12 vCPU-minutes."]}}